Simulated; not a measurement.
{"formula": "CrB2", "space_group": "P6/mmm", "property": "relaxed structure and ground state", "method": {"name": "r²SCAN", "program": "ABINIT 10.8.3", "in_general": "The crystal is relaxed with density functional theory in ABINIT, a plane-wave PAW code, using r²SCAN, a meta-GGA functional, with spin. DFT starts from a learned potential's guess (PET-MAD or PET-OMat) where that lies near the starting structure, and from the starting structure too where the guess goes far. A few collinear magnetic orders are tried wherever a moment survives, and the relaxation keeps the starting symmetry unless such an order lowers it. All this is at 0 K, for perfectly ordered crystals, without zero-point energy, spin–orbit coupling, a Hubbard U or long-range dispersion forces. ABINIT's PAW files are the JTH set, which was made with PBE.", "caveats": ["In our tests r²SCAN made most magnetic metals' net moments too large, a few by over half. A weak moment can be several times too large, and even a large one may not be real.", "r²SCAN puts the magnetic metals Cr, Fe and Co too low in energy beside many of their compounds, so one that has been made can seem unstable, most of all where that element is among its competing phases. In our tests, the formation energies of CoSb, Co₂P, Zr₂Co, HfCo₂, FeGe, FeSi and Cr₃Si lay about 0.1 to 0.2 eV per atom above measured ones, but those of Pt's alloys with Cr or Fe (CrPt₃, FePt, FePt₃ and Fe₃Pt) lay about as far below."]}, "notes": ["r²SCAN puts the magnetic metals Cr, Fe and Co too low in energy beside many of their compounds, so one that has been made can seem unstable, most of all where that element is among its competing phases. In our tests, the formation energies of CoSb, Co₂P, Zr₂Co, HfCo₂, FeGe, FeSi and Cr₃Si lay about 0.1 to 0.2 eV per atom above measured ones, but those of Pt's alloys with Cr or Fe (CrPt₃, FePt, FePt₃ and Fe₃Pt) lay about as far below.", "In our tests r²SCAN made most magnetic metals' net moments too large, a few by over half. A weak moment can be several times too large, and even a large one may not be real."], "caution": "Some of these results are doubtful; see the notes after them.", "values": {"volume_Å3_per_atom": 7.82, "density_g_per_cm3": 5.21, "formation_energy_eV_per_atom": -0.357, "band_gap_eV": 0.0, "magnetic_order": "antiferromagnetic", "net_spin_moment_μB_per_formula_unit": 0.0, "largest_atomic_spin_moment_μB": 1.91}, "structure": {"cell": {"a": 2.965, "c": 3.081}, "sites": [["Cr", "1a", 0, 0, 0], ["B", "2d", "1/3", "2/3", 0.5]], "relaxed_in": "r²SCAN", "starting_structure": "a measured one from the Crystallography Open Database", "before_relaxation": {"space_group": "P6/mmm", "cell": {"a": 2.97, "c": 3.07}, "sites": [["Cr", "1a", 0, 0, 0], ["B", "2d", "1/3", "2/3", 0.5]]}}, "measured": ["Measured at an unlisted temperature: a = 2.970 Å and c = 3.070 Å (Post et al., Acta Metallurgica, 1954; COD 1510641). The relaxed volume is the same."], "notes_on_the_results": {"notes": ["Relaxed CrB₂: space group P6/mmm, 3 atoms in the primitive cell, 7.82 Å³ per atom, 5.21 g/cm³", "Neighbours: Cr has 12 B at 2.30 Å and 6 Cr at 2.96 Å. B has 3 B at 1.71 Å and 6 Cr at 2.30 Å.", "Formation energy: −0.357 eV per atom, from antiferromagnetic bcc Cr (space group Im-3m) and α-rhombohedral B (space group R-3m).", "Magnetism: antiferromagnetic, with no net moment. Spins are opposed in 2/3 of the Cr–Cr pairs at 2.96 Å and in none at 3.08 Å. The spins form alternating (100) layers, 2.6 Å apart. The moments within atomic spheres, whose radii are about 0.4 of each atom's shortest bond and so grow with it, are Cr ±1.91 μB.", "This is the lowest state found from 13 collinear starts. On the structure relaxed from parallel spins, rougher runs with fewer k-points give the states these energies in meV per Cr, by the share of Cr–Cr pairs that are opposed: this order (2/3 at 2.98 Å, none at 3.05 Å and 2/3 at 5.16 Å), −17.3; 2/3 at 2.98 Å, none at 3.05 Å and 1/3 at 5.16 Å, −8.5; parallel, 0; none at 2.98 Å, all at 3.05 Å and none at 5.16 Å, +9.1. With each relaxed and with the full k-points, this state lies 24 meV per Cr below parallel spins. The list leaves out further states, from +20 up.", "By our own fit to the orders' energies, the couplings compete. So a non-collinear order, which this search leaves out, may be lower.", "This order strains the crystal by up to 0.5%, which is averaged out in the structure above.", "Band gap (r²SCAN): none, so it is a metal. The density of states at the Fermi level, averaged over about 0.1 eV, is 0.36 per eV per atom."], "on_the_method": {"caveats": ["By our own fit to the orders' energies, the couplings compete. So a non-collinear order, which this search leaves out, may be lower."]}}, "run_times": {"this_calculation": ["ABINIT, r²SCAN single point, 21 runs: from 18 s (3 atoms, 11×11×11 k-mesh, light settings) to 8.7 min (12 atoms, 432 k-points, spin-polarised, light settings) on 16 vCPUs, summing to 53 min.", "The learned potential PET-OMat, finite-difference Hessian to precondition DFT's relaxation, 5 runs: from 7 s (6 atoms) to 12 s (3 atoms) on 4 vCPUs, summing to 48 s.", "ABINIT, r²SCAN relaxation, 5 runs (spin-polarised): from 2.9 min (3 atoms, 10×10×10 k-mesh, 4 steps) to 14 min (6 atoms, 432 k-points, 5 steps) on 16 vCPUs (Intel Xeon), summing to 37 min.", "ABINIT, r²SCAN single point with band energies (6 atoms, 972 k-points, bands at 394 k-points, spin-polarised): 4.3 min on 16 vCPUs (Intel Xeon).", "Together these used 25 vCPU-hours."]}}